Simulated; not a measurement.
{"formula": "Al2GeO4F2", "space_group": "Pnma", "property": "point defect", "of": {"defect": "Ga on Ge's site"}, "method": {"name": "r²SCAN supercell at one k-point, searched from several starting structures in PBEsol, relaxed in VASP, given its energies by single points in our DFT code, corrected for its size, and set against HSE06's band edges", "program": "VASP 6.6.1 for the supercells' structures, with our DFT code for their energies, our DFT code for the band edges and the permittivity, and pydefect 0.10.1 for the correction", "known_error": "Twenty-four acceptors' levels were 0.26 eV from measured ones on average, and mostly too deep, and localised holes were up to 0.8 eV too deep; formation energies were 0.5 eV off for Schottky and Frenkel pairs, nearly all in halides, and a like calculation of neutral oxygen vacancies was 0.8 eV off. All those tests but the oxygen vacancies' had VASP's energies for the supercells, and not our DFT code's. The cells weren't relaxed again in our DFT code, which would usually change the energies only slightly. A capture's relaxation and emission peak are more sensitive to that."}, "notes": ["Charges from +1 to −1 were calculated, in a supercell of 72 atoms whose images lie 9.5 Å apart. There, at one mean-value k-point, away from Γ, VASP relaxed eight defect structures with PBEsol, and then, with r²SCAN, the best at each charge that the defect held. A relaxation stops, often at its first step in the second functional, once it is predicted to gain under 4 meV more in the first or 8 meV in the second, and that gain is counted. One that runs out of steps may have up to 50 meV left. The size correction (after Kumagai and Oba) uses a static permittivity of 6.6 to 7.0 by axis.", "No charge more negative than −1 was calculated, so any level at which this Ga takes electrons into its own s shell is missing. Only the nearest neighbours are listed, so longer bonds may be left out. HSE06 often makes so wide a gap too narrow, by a few tenths of an eV or, in the widest, by over 2 eV, so levels may lie further from one edge or both than is given, and one just inside the true gap may be missed. The edges' error also passes into the formation energies of charged states, and of those with a shallow or localised carrier.", "The remaining notes are on the crystal's structure and ground state.", "The gap in r²SCAN is typically 20 to 30% too narrow, by our tests."], "caution": "Some of these results are doubtful; see the notes after them.", "structure": {"cell": {"a": 8.988, "b": 8.529, "c": 4.758}, "sites": [["Al", "8d", 0.131, 0.082, 0.093], ["Ge", "4c", 0.4399, 0.25, 0.9003], ["O", "4c", 0.0345, 0.25, 0.2786], ["O", "4c", 0.2462, 0.25, 0.9563], ["O", "8d", 0.0088, 0.5838, 0.2063], ["F", "8d", 0.249, 0.5534, 0.8959]], "relaxed_in": "r²SCAN", "starting_structure": "a measured one from the Crystallography Open Database"}, "values": {"host_band_gap_eV": 6.47, "stable_charges": [0, -1], "further_charges_may_be_stable": true, "transition_levels": [{"charges": "0/-1", "above_valence_band_eV": 2.31, "below_conduction_band_eV": 4.15, "kind": "hole localised at the defect"}], "formation_energy_with_fermi_level_at_valence_band_top_eV": {"0": 1.04, "-1": 3.36}, "formation_energy_with_fermi_level_in_mid_gap_eV": 0.12, "growth_for_these_energies": {"favours_the_defect": "most", "chemical_potentials_from_elements_at_0_K_eV": {"Ga": -3.57, "Ge": -3.8}, "in_equilibrium_with": ["O₂ gas at 1000 K and 1 bar", "solid AlF₃ from the Materials Project", "solid Al₂O₃ from the Materials Project", "solid Ga₂O₃ from the Materials Project"]}, "unpaired_electrons": {"0": 1, "-1": 0}, "capture_of_a_carrier": {"charge_before": 0, "captures": "electron", "zero_phonon_line_eV": 4.15, "relaxation_energy_eV": 1.58, "mean_phonon_energy_meV": 65, "huang_rhys_factor": 24.3, "classical_barrier_to_nonradiative_capture_eV": 1.04, "emission_peak_if_radiative_eV": 2.57, "emission_width_at_300_K_eV": 0.82}}, "ground_state": {"method": "r²SCAN", "program": "our DFT code", "energy_above_hull_meV_per_atom": 0, "magnetic_order": "none"}, "notes_on_the_results": {"notes": ["Aligned by the mean electrostatic potential, HSE06's valence-band top lies 0.92 eV below r²SCAN's, and its conduction-band bottom 0.30 eV above r²SCAN's, whose gap is 5.25 eV with the supercell's settings. Unless it is said below, a deep level stays put while those edges move, so its depth changes by that edge's shift.", "The formation energies and levels are from single points in our DFT code with r²SCAN, at the same k-point, on the structures that VASP relaxed: the perfect cell's and the defect's at charges of +1, 0 and −1, and also as the trapped hole distorts it. The elements' energies are our DFT code's too, as the chemical potentials are. The structures, the spins, the orbitals that decide which states count and the relaxation that follows a capture are VASP's. So are r²SCAN's own gap and band edges above, and the energy by which the perfect crystal traps a carrier, which therefore compares only roughly with the energies here.", "At the level (0/−1) the hole is localised on a single O (one with 2 Al and 1 Ga neighbours). Its energy is taken from the orbital that it empties, in the distorted cell with that orbital filled, since r²SCAN would spread it out, and moves with the valence-band top from r²SCAN to HSE06. It isn't known whether the defect can turn positive, since no starting structure put a second hole into the first one's distortion.", "At a charge of −1, it has 4 O at 1.84 Å, where Ge had 4 O at 1.75 Å. At a charge of 0 the defect has the localised hole. 86% of its orbital is on one O. The O's 2 bonds to Al, of 1.82 Å, lengthen by 0.14 Å, and its bond to Ga, of 1.83 Å, lengthens by 0.14 Å.", "At a charge of 0 the defect can capture an electron from the conduction-band bottom, which frees 4.15 eV. The atoms then move, by 2.1 amu^½ Å in mass-weighted distance, and give 1.58 eV to phonons, so the emission peaks at 2.57 eV. Of that relaxation, 0.51 eV is the correction for the cell's size, mostly for the ions' polarisation beyond it. The motion and its forces are only those within the cell. By the forces that set off that motion, the phonons' mean energy is 65 meV, and so the Huang–Rhys factor is 24. That makes the band 0.76 eV wide at half its height in the cold, and 0.82 eV at 300 K. The two states' parabolas cross 1.0 eV up, which is the classical barrier to capture without light. Any error in HSE06's gap passes into these energies. Stiff modes rule the phonons' mean energy, so the Huang–Rhys factor is a lower bound. The electron is taken from its band's edge, though by this method it first traps itself in this crystal, by 0.31 eV, which would lower the zero-phonon line by as much. In our tests in GaN, this method's emission peaks were 0.15 to 0.9 eV too low.", "By this method a hole also traps itself in the perfect crystal, by 0.92 eV, so no more than the rest of its depth binds it to the defect.", "F₂ and O₂ are taken as no richer than at 1000 K and 1 bar, and all else is at 0 K. With the Fermi level less than 3.11 eV below the conduction-band bottom its energy is below zero, so it would form until it had pushed the Fermi level back."]}, "run_times": {"this_property": ["Our DFT code, r²SCAN single point (36 atoms, 24 k-points): 13 s on 4 vCPUs (AMD EPYC).", "Our DFT code, HSE06 single point (36 atoms, 16 k-points): 64 s on 16 vCPUs (AMD EPYC).", "Our DFT code, r²SCAN single point with band energies (36 atoms, 54 k-points, bands at 4 k-points): 11 s on 16 vCPUs (AMD EPYC).", "Our DFT code, r²SCAN DFPT Γ-point phonons, permittivity and Born charges with their ground state (36 atoms, 24 k-points, further k-points of its own for the field's response): 81 s on 16 vCPUs (AMD EPYC).", "pydefect, finite-size charge corrections, 14 runs: 2 to 3 s each on 4 vCPUs (AMD EPYC), summing to 30 s.", "Our DFT code, r²SCAN single point, 5 runs (72 atoms, 1 k-point): from 14 s (charged cell) to 50 s on 4 vCPUs (Intel Xeon), summing to 2.4 min.", "Our DFT code, r²SCAN single point with band energies (36 atoms, 54 k-points, bands at 12 k-points): 30 s on 4 vCPUs (Intel Xeon).", "Its runs, timed or not, include those on the perfect crystal, and any on an element, but not those behind its hull of competing phases."]}}